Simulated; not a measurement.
{"material": "amorphous SiO₂/largely crystalline HfO₂ with an oxide layer of Sc", "family": "dipole layers between amorphous silica and largely crystalline hafnia", "design": {"dopant": "Sc", "codopant": null, "share": 50}, "added_cations_1e14_per_cm2": {"Sc": 7.26}, "method": "Learned potentials made this structure. NEP89 quenched the two films, and PET-MAD relaxed them, and then, with every mass set to 25 u, melted the middle of the stack at 5000 K, held it at 3200 K for 4.5 ps, cooled it to 1400 K in 9 ps and then to 100 K, and relaxed it. r²SCAN at 500 eV (PAW, Γ point, dipole correction) then relaxed it for up to 12 steps, towards 0.12 eV/Å. Atoms tagged 0 stayed where the potentials put them, and those tagged 2 moved as one body. The undoped stacks' and crystalline oxides' values were calculated beforehand in the DFT code, with the same PAW files. A threshold shift is the vacuum step of a blank, which is the same stack with a layer of HfO₂, less this stack's.", "check_against_measurements": "This method missed its check: for six elements, differences between mean shifts were 0.32 V off, where 0.25 was allowed and predicting no change gives 0.44. That supports a large change's direction, and not its size. The other quantities are unchecked. Measured with Sc alone, in other stacks: −0.05 V for a whole film of its oxide, with fixed charge taken out (Adachi et al., ECS Transactions 11(4), 157, 2007).", "limits": "There is no silicon channel, gate metal or fixed charge, and the layer was put at the interface by hand. The potentials have no explicit long-range electrostatics. PET-MAD's energies favour large dipoles more than r²SCAN's do, so it probably exaggerates differences between layers. The slab's free faces can set its gap. The melt's height is fixed by an assumed volume for each oxide, which the added thickness mostly repeats.", "note": "This is one small glass. Its step scatters from glass to glass by 0.6 to 1.2 V, depending on the layer, so only the mean of many is a prediction. A state's shares are as the DFT code divides it among the atoms, and another division would give other shares.", "zero_of_the_shifts": "The blank only adds HfO₂ to HfO₂, which should shift nothing, yet its vacuum step lies 0.26 ± 0.05 V from that of the stack with no layer, for an unknown cause. So the zero of these shifts is unsure by about that much, and those from the blank were mostly more negative than the measured ones. This layer's mean shift is negative from the blank and positive from the stack with no layer, so the calculation doesn't show which way it moves a threshold.", "threshold_shift_of_all_cells_V": {"mean": -0.062, "standard_error": 0.065, "cells": 127, "mean_from_the_stack_with_no_layer": 0.209}, "r2SCAN": {"vacuum_step_hafnia_less_silica_eV": -1.611, "slab_gap_eV": 3.848, "highest_filled_state_shares": {"O": 0.94, "Si": 0.01, "Hf": 0.04, "Sc": 0.01}, "lowest_empty_state_shares": {"O": 0.37, "Si": 0.0, "Hf": 0.25, "Sc": 0.37}, "threshold_shift_V": 0.604, "largest_force_left_eV_per_angstrom": 1.021, "dopants": {"Sc": {"effective_coordination_number": 5.0, "oxygen_bond_angstrom": 2.067, "share_of_its_oxygens_on_Si": 0.38, "share_of_its_oxygens_on_Hf": 0.68}}, "Si_O_Si_bridges": 42, "oxygens_on_one_Si": 12, "O_O_bonds": 0}, "structure_from_the_learned_potentials": {"cell_angstrom": [10.5, 10.5, 29.0], "elements": "O Si O Si O O O O O O Si O Si O O O O Si O Si O O O Si O O Si O O O O Si Si Si O O Si O Si O O O O O O O Si Si Si O Si O Si Si O Si O O O O Si O Si Si O O O O O O Si O O Hf O O Hf Hf Hf Hf O Hf O O Hf O Hf Hf Hf Hf O Hf O O O Hf O O Hf Hf O O O O O O O O O O O Hf Hf O O O O O Hf O Hf Hf O Hf Hf O O O Hf O O O O O O O Hf O O O O O O O Sc Sc O Sc Sc O O O O O Sc O Sc O O O Sc Sc O O", "tags": "01110011101001001010010001100110000011100011000111010000011110111111101121121222211212222111122112211222212212121121222121121112222112111112121111111111111111111111", "positions_angstrom": [[3.092, 1.121, 7.752], [10.295, 9.279, 11.052], [5.202, 6.03, 10.191], [6.669, 0.202, 10.658], [2.183, 6.984, 5.961], [3.866, 6.94, 8.002], [1.528, 1.942, 9.981], [9.94, 8.517, 9.649], [5.133, 1.792, 13.032], [9.058, 6.115, 8.67], [2.633, 9.712, 10.953], [5.565, 9.463, 7.594], [1.804, 0.98, 8.718], [0.149, 6.416, 10.858], [3.583, 2.873, 5.938], [0.832, 9.074, 6.6], [9.761, 2.883, 10.399], [8.568, 6.41, 7.16], [2.178, 10.056, 9.447], [7.041, 9.083, 8.156], [3.903, 4.361, 8.235], [9.383, 8.424, 12.193], [1.005, 6.893, 8.273], [4.42, 4.039, 6.721], [9.868, 6.897, 6.27], [5.833, 7.49, 12.582], [9.22, 10.081, 16.305], [9.535, 0.22, 5.592], [8.294, 2.97, 8.221], [3.092, 0.516, 11.89], [3.804, 8.662, 11.17], [8.001, 0.454, 6.124], [0.483, 0.132, 6.326], [3.167, 1.306, 6.147], [6.786, 10.088, 5.386], [8.024, 4.979, 6.537], [2.915, 4.648, 11.569], [6.231, 4.92, 12.537], [7.73, 4.608, 12.023], [7.524, 7.674, 7.402], [7.779, 2.079, 5.946], [0.487, 0.898, 7.773], [6.896, 9.314, 9.772], [8.267, 6.149, 11.782], [7.997, 10.326, 7.653], [5.934, 3.531, 6.928], [3.774, 6.914, 6.357], [8.276, 2.761, 9.81], [4.263, 1.699, 11.695], [1.287, 9.057, 11.629], [7.532, 3.424, 6.869], [3.848, 5.714, 12.431], [3.947, 5.738, 9.108], [5.308, 9.598, 5.997], [4.627, 8.132, 5.646], [0.841, 7.464, 6.749], [4.285, 0.281, 5.58], [7.681, 1.309, 10.106], [7.002, 10.318, 12.216], [10.051, 0.338, 10.902], [0.274, 1.814, 11.055], [4.343, 5.45, 5.893], [10.3, 6.935, 9.36], [5.323, 6.094, 11.855], [7.452, 3.904, 10.585], [1.57, 4.544, 12.379], [5.205, 0.944, 10.555], [2.722, 5.413, 10.132], [0.546, 2.066, 12.597], [1.712, 0.873, 5.515], [9.702, 6.761, 12.131], [7.423, 2.444, 15.283], [3.685, 3.039, 21.607], [8.829, 6.643, 19.442], [4.92, 4.832, 19.305], [8.886, 8.286, 23.562], [9.831, 6.657, 15.502], [10.183, 3.034, 23.19], [2.271, 8.287, 22.089], [4.935, 3.035, 23.191], [6.406, 10.035, 21.799], [6.781, 6.212, 16.201], [3.426, 8.706, 14.731], [8.935, 6.534, 21.604], [9.305, 10.131, 19.542], [8.885, 1.288, 23.561], [10.182, 6.534, 23.189], [10.184, 10.034, 23.19], [7.52, 1.285, 22.086], [4.637, 9.788, 16.069], [4.924, 8.124, 19.564], [3.685, 3.19, 19.428], [7.688, 2.972, 17.763], [8.935, 10.034, 21.604], [3.637, 8.288, 23.565], [5.947, 2.82, 16.745], [7.928, 7.348, 14.902], [3.636, 4.792, 23.566], [2.27, 4.788, 22.09], [3.816, 6.366, 19.564], [2.371, 3.204, 17.812], [0.827, 4.785, 23.612], [3.636, 1.288, 23.564], [8.886, 4.787, 23.562], [1.158, 6.537, 21.801], [5.122, 1.203, 15.747], [8.936, 3.035, 21.603], [6.079, 8.284, 23.61], [10.349, 6.289, 17.991], [6.408, 3.034, 21.801], [2.919, 9.037, 17.332], [4.934, 10.034, 23.191], [1.048, 8.132, 18.132], [7.742, 8.398, 19.98], [6.078, 1.285, 23.612], [0.39, 4.063, 15.565], [1.157, 3.035, 21.802], [1.157, 10.037, 21.802], [7.521, 4.785, 22.086], [7.781, 1.168, 19.983], [2.27, 1.286, 22.09], [1.182, 4.764, 17.319], [5.372, 7.79, 16.531], [7.52, 8.286, 22.086], [3.648, 9.783, 19.336], [5.052, 2.308, 18.399], [8.289, 9.842, 17.697], [3.685, 10.036, 21.606], [4.934, 6.534, 23.19], [6.406, 6.535, 21.799], [3.686, 6.538, 21.606], [8.14, 4.802, 19.964], [8.566, 5.196, 16.092], [0.828, 8.285, 23.614], [8.377, 10.116, 14.901], [2.721, 1.178, 19.708], [8.74, 2.892, 19.476], [5.174, 10.131, 18.022], [10.26, 3.448, 18.082], [0.828, 1.284, 23.614], [2.401, 4.834, 20.016], [6.078, 4.784, 23.612], [10.182, 8.193, 19.628], [10.243, 1.474, 19.714], [0.974, 1.576, 18.204], [7.545, 8.77, 13.514], [0.647, 10.081, 18.404], [9.068, 3.078, 16.254], [6.552, 1.074, 14.121], [2.356, 8.267, 19.855], [1.356, 6.534, 15.892], [5.838, 9.594, 14.397], [10.145, 8.64, 16.324], [9.966, 1.057, 16.54], [0.204, 3.802, 13.451], [5.52, 4.706, 16.193], [3.211, 7.241, 16.074], [8.739, 3.874, 13.014], [2.664, 6.364, 17.882], [10.249, 6.307, 13.571], [4.452, 8.873, 12.99], [6.497, 8.63, 18.406], [7.427, 6.826, 17.976], [3.671, 3.181, 11.349]]}, "structure_after_r2SCAN": {"cell_angstrom": [10.5, 10.5, 29.0], "elements": "O Si O Si O O O O O O Si O Si O O O O Si O Si O O O Si O O Si O O O O Si Si Si O O Si O Si O O O O O O O Si Si Si O Si O Si Si O Si O O O O Si O Si Si O O O O O O Si O O Hf O O Hf Hf Hf Hf O Hf O O Hf O Hf Hf Hf Hf O Hf O O O Hf O O Hf Hf O O O O O O O O O O O Hf Hf O O O O O Hf O Hf Hf O Hf Hf O O O Hf O O O O O O O Hf O O O O O O O Sc Sc O Sc Sc O O O O O Sc O Sc O O O Sc Sc O O", "tags": "01110011101001001010010001100110000011100011000111010000011110111111101121121222211212222111122112211222212212121121222121121112222112111112121111111111111111111111", "positions_angstrom": [[3.092, 1.121, 7.752], [10.284, 9.207, 11.099], [5.27, 5.846, 10.096], [6.588, 0.147, 10.61], [2.183, 6.984, 5.961], [3.866, 6.94, 8.002], [1.482, 1.947, 9.956], [9.939, 8.487, 9.673], [5.018, 1.848, 12.937], [9.058, 6.115, 8.67], [2.597, 9.735, 10.928], [5.565, 9.463, 7.594], [1.804, 0.98, 8.718], [0.15, 6.348, 10.84], [3.583, 2.873, 5.938], [0.832, 9.074, 6.6], [9.716, 2.812, 10.418], [8.568, 6.41, 7.16], [2.107, 10.032, 9.42], [7.041, 9.083, 8.156], [3.903, 4.361, 8.235], [9.344, 8.288, 12.183], [1.005, 6.893, 8.273], [4.42, 4.039, 6.721], [9.868, 6.897, 6.27], [5.916, 7.304, 12.294], [8.683, 9.714, 16.142], [9.535, 0.22, 5.592], [8.294, 2.97, 8.221], [2.97, 0.602, 11.749], [3.795, 8.697, 11.054], [8.001, 0.454, 6.124], [0.483, 0.132, 6.326], [3.167, 1.306, 6.147], [6.786, 10.088, 5.386], [8.024, 4.979, 6.537], [2.905, 4.656, 11.546], [6.226, 4.742, 12.551], [7.73, 4.408, 12.026], [7.524, 7.674, 7.402], [7.779, 2.079, 5.946], [0.487, 0.898, 7.773], [6.85, 9.248, 9.759], [8.262, 5.94, 11.701], [7.997, 10.326, 7.653], [5.934, 3.531, 6.928], [3.774, 6.914, 6.357], [8.249, 2.65, 9.787], [4.194, 1.704, 11.595], [1.295, 9.008, 11.648], [7.532, 3.424, 6.869], [3.927, 5.753, 12.366], [3.947, 5.738, 9.108], [5.308, 9.598, 5.997], [4.627, 8.132, 5.646], [0.841, 7.464, 6.749], [4.285, 0.281, 5.58], [7.67, 1.191, 10.051], [6.889, 10.215, 12.15], [10.041, 0.275, 10.978], [0.26, 1.758, 11.052], [4.343, 5.45, 5.893], [10.303, 6.917, 9.355], [5.437, 5.882, 11.72], [7.374, 3.728, 10.601], [1.66, 4.592, 12.493], [5.156, 0.947, 10.47], [2.719, 5.488, 10.147], [0.586, 2.068, 12.573], [1.712, 0.873, 5.515], [9.654, 6.633, 12.088], [7.019, 2.124, 15.029], [3.035, 2.505, 21.33], [8.248, 6.151, 19.181], [4.367, 4.247, 19.468], [8.236, 7.752, 23.284], [9.416, 6.222, 15.408], [9.533, 2.5, 22.913], [1.621, 7.753, 21.812], [4.285, 2.501, 22.914], [5.756, 9.501, 21.522], [6.341, 5.837, 15.848], [2.943, 8.272, 14.543], [8.285, 6.0, 21.327], [8.724, 9.664, 19.322], [8.235, 0.754, 23.284], [9.532, 6.0, 22.912], [9.534, 9.5, 22.913], [6.87, 0.751, 21.809], [4.183, 9.378, 15.778], [4.377, 7.584, 19.246], [3.143, 2.618, 19.16], [7.194, 2.522, 17.474], [8.285, 9.5, 21.327], [2.987, 7.754, 23.288], [5.482, 2.452, 16.431], [7.612, 6.972, 14.647], [2.986, 4.258, 23.288], [1.62, 4.254, 21.813], [3.327, 5.82, 19.305], [1.835, 2.579, 17.541], [0.177, 4.251, 23.335], [2.986, 0.754, 23.287], [8.236, 4.253, 23.285], [0.507, 6.003, 21.524], [4.724, 0.777, 15.499], [8.286, 2.501, 21.326], [5.429, 7.75, 23.332], [9.828, 5.813, 17.818], [5.758, 2.5, 21.524], [2.416, 8.547, 17.157], [4.284, 9.5, 22.914], [0.454, 7.753, 17.866], [7.123, 7.871, 19.72], [5.428, 0.751, 23.335], [0.03, 3.965, 15.509], [0.507, 2.501, 21.525], [0.507, 9.503, 21.524], [6.871, 4.251, 21.809], [7.169, 0.673, 19.712], [1.62, 0.752, 21.813], [0.786, 4.312, 17.408], [4.956, 7.442, 16.235], [6.87, 7.752, 21.809], [3.104, 9.246, 19.064], [4.534, 1.934, 18.07], [7.72, 9.464, 17.486], [3.035, 9.502, 21.329], [4.284, 6.0, 22.913], [5.756, 6.001, 21.522], [3.036, 6.004, 21.328], [7.535, 4.301, 19.682], [8.062, 4.773, 15.864], [0.178, 7.751, 23.336], [7.846, 9.813, 14.759], [2.19, 0.657, 19.469], [8.158, 2.402, 19.217], [4.626, 9.686, 17.778], [9.756, 2.994, 17.929], [0.178, 0.75, 23.337], [1.705, 4.324, 19.605], [5.428, 4.25, 23.335], [9.565, 7.743, 19.364], [9.652, 0.983, 19.51], [0.391, 1.11, 17.974], [7.281, 8.493, 13.3], [0.089, 9.646, 18.188], [8.621, 2.751, 16.011], [6.201, 0.691, 13.949], [1.79, 7.689, 19.564], [0.866, 6.511, 15.999], [5.353, 9.171, 14.073], [9.558, 8.27, 16.149], [9.464, 0.67, 16.355], [0.183, 3.767, 13.434], [5.069, 4.347, 15.92], [2.752, 6.824, 15.937], [8.704, 3.682, 13.044], [2.546, 5.526, 17.477], [10.141, 6.082, 13.519], [4.092, 8.037, 12.888], [5.959, 8.176, 18.111], [6.928, 6.392, 17.654], [3.648, 3.224, 11.238]]}, "run_times": ["melt and quench of 2 cells with the learned potential PET-MAD, 64 runs (164 atoms): 3,988 to 5,623 s each on 4 vCPUs (AMD EPYC).", "r²SCAN relaxation, 127 runs (164 atoms): 100 to 1,087 s each on 16 vCPUs (AMD EPYC, Intel Xeon).", "HSE06 single point, 4 runs (164 atoms): 388 to 533 s each on 16 vCPUs (AMD EPYC)."]}